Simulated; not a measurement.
{"formula": "HfCd2In", "space_group": "P4/mmm", "property": "optical response and colour of a metal", "method": {"name": "r²SCAN", "program": "dft", "known_error": "In our tests on 21 metals, its reflectance near 633 nm missed the measured one by 4 percentage points in the median, but by 19 to 28 in copper, TiN and AuAl₂, and in an earlier test by 38 in VN."}, "notes": ["The spectrum is that of independent particles, without local fields or spin–orbit coupling. The free electrons' damping isn't calculated, but taken as 0.1 eV. The transitions between bands are smeared by 0.1 eV, and their lifetimes, which would smooth peaks and dips, are left out.", "A reflectance is a flat surface's at normal incidence, and the colour is that of its mirror reflection in daylight. They and ε are means over polarisations. The film is free-standing and has that mean ε, and the sunlight is AM1.5G. The sphere is far smaller than the wavelength, and a value for a range is a mean over photon energy.", "The lowest plasmon is taken as the first energy at which ε₁ rises through zero with an ε₂ under 2, or under 5 if that zero is sharp. The strongest peak of energy loss can lie far higher. Over 8 eV ε₁ often grazes zero, so the plasmon can be many eV wide, and another zero could have counted. Its energy hasn't been tested against measurement."], "structure": {"cell": {"a": 4.313, "c": 4.494}, "sites": [["Hf", "1a", 0, 0, 0], ["Cd", "2e", 0, 0.5, 0.5], ["In", "1c", 0.5, 0.5, 0]], "relaxed_in": "r²SCAN", "starting_structure": "a calculated one from the Alexandria database"}, "values": {"unscreened_plasma_energy_of_free_electrons_eV": 4.75, "least_unscreened_plasma_energy_over_polarisations_eV": 4.4, "polarisation_of_plasmon_and_onset": "across c", "lowest_plasmon_eV": 12.07, "interband_onset_eV": null, "reflectance_percent": {"450 nm": 55, "550 nm": 55, "633 nm": 56, "650 nm": 56}, "permittivity_at_633_nm": {"ε1": 4.6, "ε2": 27}, "interband_ε2": {"0.5 eV": 17, "0.75 eV": 18, "1 eV": 18, "1.25 eV": 17, "1.5 eV": 17, "2 eV": 25, "3 eV": 14, "5 eV": 12}, "colour_CIELAB": {"L*": 79, "a*": 0, "b*": 1, "C*": 1}, "sunlight_absorbed_by_an_opaque_piece_percent": 45, "daylight_through_a_10_nm_film_percent": 18, "width_of_hyperbolic_range_eV": 0.0, "absorption_of_a_small_sphere_in_water_um2_per_um3": {"400 to 700 nm": 13, "700 to 1350 nm": 5.3}, "mean_interband_ε2_from_800_to_2500_nm": 18}, "ground_state": {"method": "r²SCAN", "program": "dft", "energy_above_hull_meV_per_atom": 0, "magnetic_order": "none"}, "notes_on_the_results": {"notes": ["The free electrons' plasma energy is 4.75 eV (4.9 across c and 4.4 along c). The plasmon is given for light polarised across c, where the crystal conducts best. That polarisation's ε₁ first rises through zero at 1.06 eV, but with an ε₂ of 22 that is too damped to count as a plasmon. The lowest zero that is sharp, or has little loss, is the plasmon at 12.07 eV.", "Up to 8 eV, the mean ε₂ of the transitions between bands has a local peak of 28 at 1.9 eV. For light polarised across c, the ε₂ of the transitions between bands is already over 1 at 0.3 eV, the lowest energy that is looked at, so no onset is given. A clear window, in which it stays under 1 just above the plasmon, is looked for only where the plasmon lies under 5 eV.", "The absorption of a small sphere of it in water has no strong, clear peak between 0.5 and 5 eV, but rises to 46 μm² per μm³ by 5 eV. The sphere's plasmon needs ε₁ near −3.5 and a small ε₂.", "From 3.27 eV to 4.29 eV, ε₁ is negative for one polarisation and positive for another, and that is the widest of several such stretches. But to count as hyperbolic it has to be larger in size than ε₂ in both, and no such range is 0.05 eV wide. Within that stretch it comes nearest at 3.60 eV, where ε is 2.6 + 12i across c and −3.8 + 13i along c."]}, "run_times": {"this_property": ["r²SCAN single point with independent-particle optics (4 atoms, 686 k-points, 71 bands, k·p interpolation between the k-points): 56 s on 4 vCPUs (Intel Xeon)."]}}